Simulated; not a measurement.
{"formula": "AgC12N2H8Cl", "space_group": "C2", "property": "lattice thermal conductivity", "of": {"temperature_K": 300}, "method": {"name": "the phonons' Boltzmann equation with three-phonon, four-phonon and isotope scattering, and wave-like tunnelling between branches, on forces from r²SCAN+rVV10", "program": "The DFT code, phono3py 4.13 and FourPhonon 1.3, with our own scripts for the force constants", "known_error": "In our tests near 300 K, some in PBEsol, crystals that were too anharmonic for this method or had imaginary modes came out at 0.3 to 4 times the measured value."}, "notes": ["An element's sites are numbered in the order in which the structure lists them.", "Wavevectors q are in the reciprocal axes of the conventional cell.", "The remaining notes are on the crystal's structure and ground state.", "r²SCAN+rVV10 puts Cu's and Ag's filled d levels too high, so such a compound's gap is typically 0.6 to 1.1 eV too narrow, and can close."], "caution": "Some of these results are doubtful; see the notes after them.", "values": {"conductivity_W_per_m_K": null}, "structure": {"cell": {"a": 12.136, "b": 10.078, "c": 4.309, "beta": 108.64}, "sites": [["Ag", "2a", 0, 0.0021, 0], ["C", "4c", 0.0444, 0.4481, 0.9359], ["C", "4c", 0.0478, 0.6923, 0.9346], ["C", "4c", 0.093, 0.5696, 0.8697], ["C", "4c", 0.1775, 0.8098, 0.7527], ["C", "4c", 0.1861, 0.5736, 0.7424], ["C", "4c", 0.2284, 0.6941, 0.6807], ["N", "4c", 0.0918, 0.8095, 0.8802], ["H", "4c", 0.0784, 0.355, 0.8783], ["H", "4c", 0.2078, 0.9071, 0.7074], ["H", "4c", 0.1999, 0.1998, 0.4181], ["H", "4c", 0.2235, 0.4812, 0.6939], ["Cl", "2b", 0, 0.1342, 0.5]], "relaxed_in": "r²SCAN+rVV10", "starting_structure": "a measured one from the Crystallography Open Database"}, "ground_state": {"method": "r²SCAN+rVV10", "program": "dft", "energy_above_hull_meV_per_atom": 221, "magnetic_order": "none"}, "notes_on_the_results": {"notes": ["The conductivity isn't settled, since the calculation gives its phonons a mean width of 9.1% of their frequencies, which is too wide for the method, whose limit is 8%. That width may be the method's error, since the crystal has stiff bonds, with phonons up to 3163 cm⁻¹, and where such bonds swing, as in a molecular ion, this method can overstate four-phonon scattering. Without four-phonon scattering, whose calculated rates are unsure once they are so high, the mean width would be 3.1%. The fitted force constants give no imaginary phonon.", "Much of the heat would pass by tunnelling between modes, which this method overestimates in a crystal of weakly bound layers, chains or molecules. The solution itself came to 1.42 W/(m K), as a mean over directions. That and the figures below may be far off, and count as no values. In our tests, crystals that were too anharmonic mostly came out at 0.4 to 0.9 times their measured conductivities, but CuI at 4 times. The force constants were fitted to the forces in 142 randomly displaced supercells, with Born charges found by perturbation theory with r²SCAN.", "By direction, the solution came to 1.53 W/(m K) along a, 2.13 along b and 1.05 along c, and its principal values are 0.29, 1.82 and 2.13. The lowest lies 26° from the normal to a and b. The lowest isn't settled, since much of it is tunnelling between modes, which this method overestimates across weakly bound layers or chains. The middle principal value, 1.82, may be too high, since 79% of it is tunnelling between modes, which this method overestimates across weakly bound chains or molecules.", "The heat capacity is 1.55 MJ/(m³ K). In displacements as large as classical thermal motion's, the cubic forces are 11% of the harmonic ones. The strongest bonds set that figure, which says little of a loosely held atom. Over all the modes, most of which carry little heat, the phonons' widths are on average 9.1% of their frequencies, and would be 3.1% without four-phonon scattering. Four-phonon collisions make 27% of the scattering of those that carry the heat.", "Half of the heat is carried by phonons below 28 cm⁻¹, and nine tenths below 120, in a spectrum that reaches 3163 and whose widest gap runs from 1638 to 3137. Half is carried by free paths of over 3.6 nm, in modes that hold 1.3% of the heat capacity. Half is carried by phonons that are faster than 1.3 km/s, and half by those that live longer than 3.5 ps. These medians follow whichever modes still carry the heat, so more scattering can raise them.", "By frequency, in steps of 20 cm⁻¹ from zero, the shares of the heat are 34, 27, 10, 6, 5, 6, 3, 1 and 2%, with 4% above 180. By branch, counted from the lowest at each wavevector, the first 6 carry 34, 24, 7, 6, 7 and 4%, and the other 66 together 19%.", "These are the 8 modes with the largest shares of the heat on this mesh of 270 wavevectors, each with its number of equivalent wavevectors, its frequency, speed and lifetime, and their joint share: branch 2 at q = (0, 0, 1/9), ×2, 16 cm⁻¹, 2.4 km/s, 11 ps, 5.8%; branch 1 at q = (0, 1/5, 0), ×2, 9 cm⁻¹, 1.2 km/s, 48 ps, 4.5%; branch 1 at q = (0, 0, 1/9), ×2, 14 cm⁻¹, 1.9 km/s, 11 ps, 3.5%; branch 1 at q = (1/3, 0, −1/9), ×2, 17 cm⁻¹, 1.8 km/s, 11 ps, 3.1%; branch 1 at q = (1/3, 1/5, −1/9), ×4, 17 cm⁻¹, 1.3 km/s, 12 ps, 2.9%; branch 1 at q = (1/3, 0, 0), ×2, 14 cm⁻¹, 1.5 km/s, 14 ps, 2.8%; branch 2 at q = (0, 1/5, 1/9), ×4, 19 cm⁻¹, 1.6 km/s, 8.1 ps, 2.8%; branch 2 at q = (0, 1/5, 0), ×2, 13 cm⁻¹, 1.8 km/s, 15 ps, 2.7%. The modes nearest Γ also stand for the longer waves that the mesh misses, so their shares, and those of the lowest frequencies, depend on the mesh. The four-phonon rates are sampled at random, so the lifetime and share of a mode that is scattered mostly that way can be far off.", "It would be 18% higher without four-phonon scattering, the same with one isotope of each element, and the same by relaxation times, which treat every collision as resisting the flow. Tunnelling between modes gives 81% of it, or 1.1 W/(m K), which is left out of the shares of the heat above. Our own correction for the longest sound waves, which phono3py's mesh samples poorly, gives 3% of the conductivity. In grains of 100 nm, whose walls scatter every phonon, it is 1.39 W/(m K), or 98% as much. That includes 1.1 W/(m K) of tunnelling, which was calculated again with the walls' scattering added to the modes' widths. Of the heat in those grains, tunnelling aside, half is carried below 31 cm⁻¹ and nine tenths below 124, and the lowest three branches carry 61%. Tunnelling isn't calculated again for the mean values without four-phonon scattering and with one isotope of each element, but is held at 1.1 W/(m K).", "By the fitted force constants, the lowest optical mode at Γ is 33 cm⁻¹, with 65% of its kinetic energy on C (15% on C5 and 15% on C1) and 22% on Ag; and the lowest mode of the waves that double the cell, at q = (1, 0, 1/2), is 25 cm⁻¹, with 79% of its kinetic energy on C (19% on C1 and 18% on C5). Under 40 cm⁻¹ the fit can be off by tens of cm⁻¹, and can hide a weak instability. A mode can be low because its atoms are heavy, so these shares needn't show which atom is held most loosely.", "At 300 K its phonons are strongly damped. Heat then also shifts their frequencies, which is left out, and can change the value by a third or more. The widths and the four-phonon share may be too high, and the conductivity too low, since the crystal has stiff bonds, with phonons up to 3163 cm⁻¹, and where such bonds swing, as in a molecular ion, this method can overstate four-phonon scattering. Hydrogen's zero-point motion is large, and its effect on the force constants is left out. In our test, r²SCAN gave LiH 1.5 times its measured conductivity, and NaH 3 times a pressed pellet's.", "Its harmonic spectrum, by frozen waves, leaves it unsettled whether any mode is imaginary.", "The remaining notes are on the crystal's structure and ground state.", "Its volume ends 6% smaller than in the measured structure from which it began. The calculation leaves out thermal and zero-point expansion."]}, "run_times": {"this_property": ["Drawing of randomly displaced supercells: 4 s on 4 vCPUs (AMD EPYC).", "r²SCAN+rVV10 single point, 146 runs: from 6 s (72 atoms, 2×2×2 k-mesh) to 48 s (120 atoms, 18 k-points) on 16 vCPUs, summing to 37 min.", "r²SCAN DFPT permittivity and Born charges with their ground state (24 atoms, 75 k-points, further k-points of its own for the field's response): 20 s on 16 vCPUs (AMD EPYC).", "phono3py and FourPhonon, phonon Boltzmann transport with three-phonon scattering and randomly sampled four-phonon processes, after a fit of force constants to given forces (24 atoms, 270 three-phonon q-points): 21 min on 16 vCPUs (AMD EPYC).", "Together these used 16 vCPU-hours."]}}